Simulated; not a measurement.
{"formula": "CrHPO3·2H2O", "space_group": "P2_12_12_1", "property": "piezoelectric response", "method": {"name": "r²SCAN+U (U = 1 eV on Cr), from the Berry phases and stresses of strained cells, the Born charges and the vibrations at Γ, at 0 K, with those charges from Berry phases, and with the electronic permittivity in HSE06, in its magnetic order", "program": "dft", "known_error": "In our tests of r²SCAN on three crystals like wurtzite, d₃₃ was 2 to 20% from the measured one, and a soft crystal's coefficients, or those whose electrons' and atoms' parts largely cancel, can be much further off; none of those tests was on a magnet."}, "notes": ["Perturbation theory here doesn't take r²SCAN with spin, so the electronic permittivity, on which k² and g rest in part, is HSE06's. In our tests HSE06's electronic permittivity was 5% below the measured one in MnO, and 7 to 25% below PBEsol+U's in four oxides. The H nuclei's zero-point motion is left out, and can change the response greatly where a hydrogen bond is short or a group of atoms turns easily.", "The coefficients are the independent ones of one domain, in Voigt's notation, with x along a and y in the plane of a and b. e is for a held strain, and d for a free crystal. Both change sign in the inverted crystal.", "The remaining notes are on the crystal's structure and ground state.", "In our tests on oxides, the gap in r²SCAN with a U missed measured ones by 0.5 eV on average, and was about as often too wide as too narrow.", "r²SCAN+U can choose the wrong magnetic order, or give one to a crystal that really has none."], "values": {"largest_longitudinal_e_C_per_m2": 0.09, "largest_longitudinal_d_pC_per_N": 1.7, "largest_shear_d_pC_per_N": 9.0, "size_of_hydrostatic_d_pC_per_N": 0.0, "largest_longitudinal_g_mV_m_per_N": 39.1, "largest_thickness_coupling_k2_percent": 0.3, "largest_shear_thickness_coupling_k2_percent": 1.4, "largest_clamped_film_e31f_C_per_m2": 0.24, "largest_harvesting_figure_GPa": 1.1, "e_C_per_m2": {"e14": 0.01, "e25": 0.0, "e36": -0.24}, "d_pC_per_N": {"d14": 0.4, "d25": 0.0, "d36": -9.0}, "elastic_constants_GPa": {"C11": 66.5, "C12": 46.7, "C13": 41.2, "C22": 78.5, "C23": 35.6, "C33": 53.0, "C44": 17.0, "C55": 23.3, "C66": 26.7}}, "structure": {"cell": {"a": 6.755, "b": 7.501, "c": 9.19}, "sites": [["Cr", "4a", 0.2272, 0.034, 0.0934], ["H", "4a", 0.0229, 0.448, 0.1561], ["H", "4a", 0.0709, 0.6455, 0.1784], ["H", "4a", 0.1209, 0.3207, 0.9375], ["H", "4a", 0.1309, 0.6944, 0.8883], ["H", "4a", 0.1926, 0.6228, 0.5341], ["P", "4a", 0.016, 0.3173, 0.6489], ["O", "4a", 0.0048, 0.4699, 0.5382], ["O", "4a", 0.0245, 0.8816, 0.6955], ["O", "4a", 0.0356, 0.0578, 0.3081], ["O", "4a", 0.191, 0.2967, 0.0308], ["O", "4a", 0.217, 0.2237, 0.644]], "relaxed_in": "r²SCAN+U (U = 1 eV on Cr)", "starting_structure": "a calculated one from the Materials Project"}, "ground_state": {"method": "r²SCAN+U", "program": "dft", "energy_above_hull_meV_per_atom": 49, "magnetic_order": "antiferromagnetic"}, "notes_on_the_results": {"notes": ["The longitudinal e is largest in size along (x, y, z) = (0.58, 0.58, 0.58), at −0.09 C/m². Of that, −0.01 comes from the electrons with the atoms held, and −0.08 from the atoms' shifts.", "A plate's most nearly longitudinal thickness vibration has a coupling k² of up to 0.3%, with the plate's normal along (x, y, z) = (0.53, 0.57, 0.62). Along it, the static permittivity with the cell held is 4.8, and the stiffness against stretching is 77 GPa. A shear thickness vibration's k² is up to 1.4%, with the normal along (x, y, z) = (0.69, 0.00, 0.72). Its motion is along (x, y, z) = (0.00, 1.00, 0.00), with an e of 0.12 C/m² in size and a stiffness at zero field of 21.7 GPa. The static permittivity along that normal is 5.0.", "In a film that its substrate holds in the plane, the transverse coefficient e₃₁,f, which is the charge on its faces for a stretch in the plane, is up to 0.24 C/m² in size, with the film's normal along c. With that normal, e₃₁,f is −0.24 C/m² for a stretch along (x, y, z) = (0.71, 0.71, 0.00), against +0.24 for one across that. Of the −0.24, −0.02 comes from the electrons with the atoms held, and −0.22 from the atoms' shifts. The harvesting figure e₃₁,f²/ε is up to 1.1 GPa, with the normal along c, where the film's relative permittivity is 5.7.", "In size, the largest longitudinal d is 1.7 pC/N, along (x, y, z) = (0.58, 0.58, 0.58). The largest voltage coefficient g of a plate with electrodes on its faces, which is d over the free crystal's permittivity, both along its normal, is 39.1 mV m/N, along (x, y, z) = (0.60, 0.60, 0.53). The largest shear coefficient of any cut is 9.0 pC/N in size, with the field along c, and the shear in the plane normal to the field. The crystal isn't polar, so an equal pressure on all sides gives no polarisation.", "For comparison, the crystal was relaxed again and calculated wholly in PBEsol, with a U of 2.8 eV on Cr. Its volume there is 2.0% smaller. Its gap on the k-mesh is then 2.71 eV. That gives a largest longitudinal e of 0.09 C/m² and d of 1.6 pC/N. That relaxation, and any run in PBEsol with phonons or Berry phases, count in this record's times, but not in its values."]}, "run_times": {"this_property": ["r²SCAN+U finite-difference Γ-point phonons with their ground state (48 atoms, 36 k-points, spin-polarised): 29 min on 16 vCPUs (AMD EPYC).", "r²SCAN+U single point with Berry-phase polarisation, 80 runs (48 atoms, spin-polarised): from 26 s (48 k-points) to 2.6 min (80 k-points) on 16 vCPUs, summing to 85 min.", "HSE06 single point (48 atoms, 12 k-points, spin-polarised): 8.5 min on 16 vCPUs (Intel Xeon).", "HSE06 DFPT permittivity and Born charges with their ground state (48 atoms, 12 k-points, further k-points of its own for the field's response, spin-polarised): 6.9 min on 32 vCPUs (AMD EPYC).", "PBEsol+U single point, 3 runs (48 atoms, spin-polarised): from 21 s (24 k-points) to 60 s (96 k-points) on 16 vCPUs (Intel Xeon), summing to 1.8 min.", "PBEsol+U search for the lowest filling of the orbitals (48 atoms, 8 k-points, spin-polarised, light settings): 43 s on 4 vCPUs (Intel Xeon).", "PBEsol+U relaxation (48 atoms, 24 k-points, spin-polarised, 8 steps): 53 s on 16 vCPUs (Intel Xeon).", "PBEsol+U single point with band energies, 2 runs (48 atoms, 96 k-points, spin-polarised): 72 s (bands at 45 k-points) and 1.9 min (bands at 74 k-points) on 16 vCPUs (Intel Xeon).", "PBEsol+U DFPT Γ-point phonons, permittivity and Born charges with their ground state (48 atoms, 36 k-points, further k-points of its own for the field's response, spin-polarised): 9.3 min on 16 vCPUs (Intel Xeon).", "PBEsol+U single point with Berry-phase polarisation, 7 runs (48 atoms, 48 k-points, spin-polarised): 15 to 43 s each on 16 vCPUs, summing to 3.2 min.", "Together these used 41 vCPU-hours."]}}